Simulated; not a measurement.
{"formula": "KSr3IrO6", "space_group": "R-3c", "property": "effective masses", "method": {"name": "r²SCAN without spin–orbit coupling or phonons, as the bare bands' conductivity masses, averaged over each edge's carriers at 300 K", "program": "The DFT code and BoltzTraP2 26.3.1"}, "notes": ["A carrier's mass is the harmonic mean over directions.", "The distance to the next band is the least at one k-point, among the states within 0.1 eV of the edge.", "Spin–orbit coupling on its heavy atoms can change the masses markedly.", "The moments are held in their order, which a real crystal may have lost at 300 K. Another order, even of nearly the same energy, can halve or double a heavy mass.", "The remaining notes are on the crystal's structure and ground state.", "The ground state's two gaps alone don't show whether spin–orbit coupling has inverted the bands.", "The magnetic orders were compared without spin–orbit coupling, which is strong on Ir, and can change which is lowest.", "r²SCAN can choose the wrong magnetic order, or give one to a crystal that really has none."], "caution": "Some of these results are doubtful; see the notes after them.", "structure": {"cell": {"a": 9.627, "c": 12.212}, "sites": [["K", "6a", 0, 0, 0.25], ["Sr", "18e", 0.3598, 0, 0.25], ["Ir", "6b", 0, 0, 0], ["O", "36f", 0.0277, 0.1857, 0.4096]], "relaxed_in": "r²SCAN", "starting_structure": "a calculated one from the Open Quantum Materials Database"}, "values": {"electron_mass_mₑ": 6.4, "electron_masses_by_direction_mₑ": {"in the ab plane": 6.0, "along c": 7.4}, "electron_density_of_states_mass_mₑ": 11, "effective_density_of_conduction_states_at_300_K_per_cm3": 9.2e+20, "conduction_bottom_at": "Γ", "distance_to_the_next_conduction_band_of_its_spin_eV": 0.0, "hole_mass_mₑ": 2.3, "hole_masses_by_direction_mₑ": {"in the ab plane": 2.9, "along c": 1.7}, "hole_density_of_states_mass_mₑ": 2.2, "effective_density_of_valence_states_at_300_K_per_cm3": 8e+19, "valence_top_at": "Γ", "distance_to_the_next_valence_band_of_its_spin_eV": 0.51}, "ground_state": {"method": "r²SCAN", "program": "dft", "energy_above_hull_meV_per_atom": 0, "magnetic_order": "antiferromagnetic"}, "notes_on_the_results": {"notes": ["Two bands of one spin meet at the conduction bottom, to within 5 meV.", "The gap of these bands, 0.13 eV, is well under HSE06's, 1.31, but HSE06 can overstate the gaps of such compounds, so either may be the nearer.", "The real crystal may be a metal, without these band edges.", "The remaining notes are on the crystal's structure and ground state.", "Without a U, the gap in r²SCAN of a compound with moments on an open d shell can be several times too narrow.", "By the formula's charges, its Ir has four 5d electrons, and in an octahedron spin–orbit coupling usually leaves such an ion with no moment (J = 0). So the real crystal may well have no moments on Ir, and no order of them. In our tests K₂OsBr₆ and Ba₂YIrO₆ kept their moments even with the coupling, though both are really non-magnetic (Warzanowski et al., doi:10.1103/PhysRevB.108.125120, 2023; and Hammerath et al., arXiv:1707.06027, 2017)."], "on_the_method": {"known_error": "We have no test on magnets or on bands as narrow as its electrons', whose masses depend strongly on the functional, and whose real carriers often hop as small polarons."}}, "run_times": {"this_property": ["r²SCAN single point with band energies, 4 runs (22 atoms, 112 k-points, spin-polarised): from 22 s (bands at 35 k-points) to 1.8 min (bands at 320 k-points) on 16 vCPUs (Intel Xeon), summing to 4.7 min.", "BoltzTraP2, band interpolation and Boltzmann transport (22 atoms, 6 bands, 184 irreducible k-points): 2 s on 4 vCPUs (AMD EPYC).", "Together these used 75 vCPU-minutes."]}}